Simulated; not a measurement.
{"formula": "Tl2BaWF8", "space_group": "P-1", "property": "band gap", "method": {"name": "HSE06, without phonons or spin–orbit coupling", "program": "dft", "known_error": "In our one test on a magnet of a 4d or 5d metal HSE06's gap was about 2 eV wider than the measured one, and in 44 magnetic insulators of 3d metals it missed by 0.7 eV on average."}, "notes": ["Whether the gap is direct is judged in the zone of the magnetic cell, which is twice as large as the crystal's primitive cell and folds its bands.", "Spin–orbit coupling, which is left out, may narrow this gap.", "In our tests on 202 insulators with thallium, it took 0.15 eV off the gap in the median, and up to 1.0.", "An atomic sphere holds only a third to three quarters of a 4d or 5d ion's spin.", "The remaining notes are on the crystal's structure and ground state.", "The gap in r²SCAN+U may be too narrow, but a U on Mo or W can also open a gap in a crystal that is really a metal.", "The magnetic orders were compared without spin–orbit coupling, which is strong on W, and can change which is lowest.", "r²SCAN+U can choose the wrong magnetic order, or give one to a crystal that really has none."], "structure": {"cell": {"a": 4.452, "b": 6.416, "c": 7.983, "alpha": 90.32, "beta": 91.21, "gamma": 95.29}, "sites": [["Tl", "2i", 0.4905, 0.5133, 0.256], ["Ba", "1a", 0, 0, 0], ["W", "1b", 0, 0, 0.5], ["F", "2i", 0.0729, 0.8068, 0.302], ["F", "2i", 0.1059, 0.8239, 0.6904], ["F", "2i", 0.379, 0.1761, 0.5066], ["F", "2i", 0.5129, 0.237, 0.9953]], "relaxed_in": "r²SCAN+U (U = 3 eV on W)", "starting_structure": "a calculated one from the Alexandria database"}, "values": {"band_gap_eV": 2.21, "gap_type": "indirect, but nearly direct", "least_direct_gap_eV": 2.23, "band_gap_with_spin_orbit_eV": null, "sizes_of_the_largest_moments_within_atomic_spheres_μB": {"W": 0.9}}, "ground_state": {"method": "r²SCAN+U", "program": "dft", "energy_above_hull_meV_per_atom": 50, "band_gap_eV": 2.43, "band_gap_with_spin_orbit_eV": 2.28, "magnetic_order": "antiferromagnetic"}, "notes_on_the_results": {"notes": ["HSE06 with spin–orbit coupling isn't set up here for magnets. The change that the coupling makes in r²SCAN+U would leave a gap of 2.05 eV, but what it does to this partly filled shell there needn't hold in HSE06."]}, "run_times": {"this_property": ["HSE06 single point with band energies, 2 runs (24 atoms, 18 k-points, bands at 7 k-points, spin-polarised): 99 s to 3.1 min each on 16 vCPUs (Intel Xeon).", "PBEsol+U single point, 2 runs (24 atoms, 8 k-points, spin-polarised): 20 to 31 s each on 4 vCPUs (Intel Xeon).", "PBEsol+U search for the lowest filling of the orbitals (24 atoms, 8 k-points, spin-polarised, light settings): 5.4 min on 4 vCPUs (Intel Xeon).", "Together these used 1.7 vCPU-hours."]}}